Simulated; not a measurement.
{"formula": "Ta4AlC3", "space_group": "P6_3/mmc", "property": "dilute substitutional solute", "of": {"solute": "Si"}, "method": {"name": "r²SCAN supercell, relaxed in a fixed cell and corrected for its strain", "program": "dft", "known_error": "In pure non-magnetic metals, plain r²SCAN missed 22 measured heats of solution by 0.13 eV on average and up to 0.5, 32 changes of volume by 0.6 Å³ and up to 3.8, with transition metals' the worst, and 18 bindings with a vacancy by 0.07 eV and up to 0.2, and all three heats at saturation were 0.3 to 0.7 eV too high; no compound was checked."}, "notes": ["One atom of Si took the place of one of Al or Ta or C in a supercell of 112 atoms that repeats every 8.3 Å, and the atoms were relaxed in the fixed cell. Each of five unlike sites was calculated.", "An element's sites are numbered in the order in which the structure lists them.", "The values leave out spin–orbit coupling."], "caution": "The crystal's structure or ground state is in some doubt; see the notes after the results.", "values": {"replaces": "Al", "heat_of_solution_from_its_element_eV": 0.52, "chemical_potential_of_the_replaced_atom_for_that_heat_from_its_element_eV": -0.16, "heat_of_solution_at_saturation_eV": 0.74, "change_of_volume_Å3_per_solute_atom": -2.7}, "structure": {"cell": {"a": 3.125, "c": 24.167}, "sites": [["Ta", "4e", 0, 0, 0.1574], ["Ta", "4f", "1/3", "2/3", 0.0553], ["Al", "2c", "1/3", "2/3", 0.25], ["C", "2a", 0, 0, 0], ["C", "4f", "1/3", "2/3", 0.6079]], "relaxed_in": "r²SCAN", "starting_structure": "a measured one from the Crystallography Open Database"}, "ground_state": {"method": "r²SCAN", "program": "dft", "energy_above_hull_meV_per_atom": 4, "magnetic_order": "none"}, "notes_on_the_results": {"notes": ["Its heat of solution on Al is 0.52 eV, counted from Si (space group Fd-3m). That is for the growth of the host that favours the solute most, with a chemical potential, counted from the element at 0 K, of −0.16 eV for Al, in equilibrium with solid TaAl₃ from the Materials Project, solid Ta₆C₅ (structure by analogy) and solid Ta₃AlC₂ from the Materials Project. The heat would be 2.72 eV on Ta1, 2.78 eV on Ta2, 3.48 eV on C2 and 3.75 eV on C1, in the growth that favours each. At saturation the heat on Al is 0.74 eV, with chemical potentials, counted from the elements at 0 K, of −0.22 eV for Si and −0.16 eV for Al, in equilibrium with solid TaAl₃ from the Materials Project, solid Ta₆C₅ (structure by analogy), solid Ta₃AlC₂ from the Materials Project and solid SiC from the Materials Project. That heat depends on how stable solid Ta₆C₅ really is, for which only a predicted structure was used. The higher the heat at saturation, the less dissolves.", "With the Si on Al, relaxing moves the nearest atoms: 6 Ta by 0.05 Å inwards; 6 Al by 0.04 Å outwards. The Si stays on the site, and as nearest neighbours has 6 Ta at 2.82 Å and 6 Al at 3.17 Å. By the cell's stress and the host's bulk modulus, each atom of Si would shrink the crystal by 2.7 Å³, or 21% of a mean atom's volume. This state has no moments, and no run started with one on the solute.", "On Ta1 the Si would change the volume by −2.5 Å³, and has 3 C at 2.01 Å. On Ta2 it would change the volume by −4.7 Å³, and has 6 C at 2.03 to 2.21 Å. On C2 it would change the volume by +10.0 Å³, and has 6 Ta at 2.32 to 2.42 Å. On C1 it would change the volume by +10.4 Å³, and has 6 Ta at 2.40 Å.", "No site between the atoms was calculated. Each cell was relaxed again after the Si had been pushed 0.3 Å off its place, so that no symmetry could hold it. That gained no more than 0.02 eV. A lower form may still have been missed. Zero-point motion and the entropy of vibrations are left out.", "The remaining notes are on the crystal's structure and ground state.", "Learned potentials relaxed some other structures of this formula and put them higher, and DFT didn't calculate them, so one may still be lower."]}, "run_times": {"this_property": ["Choice of a supercell, 2 runs: 1 s each on 16 vCPUs (AMD EPYC).", "r²SCAN single point (16 atoms, 1,029 k-points): 64 s on 16 vCPUs (AMD EPYC).", "r²SCAN single point, 12 runs: from 56 s (112 atoms, 32 k-points, spin-polarised) to 3.7 min (112 atoms, 147 k-points) on 16 vCPUs (AMD EPYC), summing to 25 min.", "r²SCAN relaxation in a fixed cell, 15 runs (112 atoms, 32 k-points): from 53 s (5 steps) to 5.1 min (6 steps) on 16 vCPUs (AMD EPYC), summing to 40 min.", "Together these used 18 vCPU-hours.", "Its runs, timed or not, include those on the perfect crystal, but not any shared ones behind its elements' energies and its competing phases."]}}